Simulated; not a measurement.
{"formula": "Be2TeSe", "space_group": "P-4m2", "property": "elastic stiffness", "method": {"name": "r²SCAN, from the stresses under strains of about 1% with the atoms relaxed, at 0 K", "program": "dft", "known_error": "In our tests of r²SCAN on semiconductors and insulators without moments, the bulk modulus was typically 6% from the measured one (167 crystals), and the shear modulus 4%, mostly too high (57)."}, "notes": ["The constants are the independent ones, in Voigt's notation, with x along a and y in the plane of a and b.", "The first three moduli are a polycrystal's, as Hill's means of Reuss's and Voigt's bounds, and they give the sound speeds and the Debye temperature. The hydrostatic bulk modulus is a single crystal's, in the limit of zero pressure. The minimum conductivity is Cahill's estimate of what vibrations alone would carry in the same solid fully disordered, at high temperature, and isn't the crystal's.", "An elastically stable crystal can still have unstable vibrations.", "The values leave out spin–orbit coupling.", "The remaining notes are on the crystal's structure and ground state.", "The gap in r²SCAN is typically 20 to 30% too narrow, by our tests.", "With spin–orbit coupling a gap in r²SCAN is usually too narrow, so it needn't be nearer the real one than the gap without."], "structure": {"cell": {"a": 3.834, "c": 5.407}, "sites": [["Be", "2g", 0, 0.5, 0.2705], ["Te", "1a", 0, 0, 0], ["Se", "1c", 0.5, 0.5, 0.5]], "relaxed_in": "r²SCAN", "starting_structure": "a calculated one from the Open Quantum Materials Database"}, "values": {"bulk_modulus_GPa": 67.7, "shear_modulus_GPa": 48.5, "young_modulus_GPa": 118, "poisson_ratio": 0.21, "elastically_stable": true, "elastic_constants_GPa": {"C11": 140, "C12": 19.4, "C13": 44.0, "C33": 115, "C44": 59.5, "C66": 35.8}, "density_g_per_cm3": 4.69, "hydrostatic_bulk_modulus_GPa": 67.7, "bulk_modulus_bounds_GPa": [67.7, 67.7], "shear_modulus_bounds_GPa": [47.0, 50.1], "universal_anisotropy_index": 0.33, "bulk_over_shear_modulus": 1.4, "young_moduli_along_x_y_z_GPa": [123, 123, 90.3], "linear_compressibilities_along_x_y_z_per_TPa": [4.9, 4.9, 4.96], "longitudinal_sound_speed_km_per_s": 5.31, "transverse_sound_speed_km_per_s": 3.22, "mean_sound_speed_km_per_s": 3.55, "debye_temperature_K": 391, "minimum_lattice_thermal_conductivity_W_per_m_K": 0.89}, "ground_state": {"method": "r²SCAN", "program": "dft", "energy_above_hull_meV_per_atom": 42, "magnetic_order": "none"}, "run_times": {"this_property": ["r²SCAN relaxation in a fixed cell for the elastic constants, 4 runs (4 atoms, 216 k-points): from 9 s (2 steps) to 14 s (4 steps) on 4 vCPUs (AMD EPYC), summing to 49 s."]}}